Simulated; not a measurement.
{"formula": "NaRhF4", "space_group": "P2_1/c", "property": "orbital make-up of the electronic states", "method": {"name": "r²SCAN, with Löwdin's projections of the states", "program": "our DFT code", "known_error": "In our tests on 61 crystals, our DFT code and VASP agreed within 0.05 eV on a centre and 1 point on a share nine times in ten, but another choice of orbitals often changes a share by 10 to 60% of itself, and typically moves a centre by 0.1 eV, or by 0.3 for an early metal's d and 0.7 for a metal's p."}, "notes": ["Our DFT code projects the states on free atoms' orbitals, made orthogonal by Löwdin's method, and our own script averages over energy, so counts and shares are approximate.", "A shell's centre is the mean energy of the middle 80% of its filled states, over all its element's atoms, and its marks are the means around their 10% and 90% points. Its count includes its share of the bonds, so a formally empty shell has one too.", "What a shell has below the lowest energy that is counted, as in the 2s bands of N, O and F, is left out, so its count can be short.", "Energies are from the valence-band top, and states are counted down to −12 eV. A shell may have gaps between its marks, so its centre is a mean and needn't be a level. Weight in a distant band can pull a mark far out, and the centre too.", "The shares of the highest filled and the lowest empty state are means over any states that are degenerate with them. Those within 0.3 eV can differ, since a flatter band nearby can outweigh that state.", "The rest of the states lies in shells that aren't named, such as most elements' outer s, or in no orbital, as between the atoms. Most metals' empty p shells aren't projected on, so their neighbours' counts and shares take in part of that weight.", "The remaining notes are on the crystal's structure and ground state.", "In our tests on compounds of Rh, Ir, Pd, Pt or Au with oxygen or a halogen, the gap in r²SCAN was typically 30 to 50% narrower than HSE06's, which may itself be too wide."], "structure": {"cell": {"a": 5.678, "b": 4.966, "c": 5.255, "beta": 97.45}, "sites": [["Na", "2a", 0, 0, 0], ["Rh", "2d", 0.5, 0, 0.5], ["F", "4e", 0.1833, 0.1393, 0.3772], ["F", "4e", 0.3776, 0.6728, 0.3008]], "relaxed_in": "r²SCAN", "starting_structure": "a calculated one from the Open Quantum Materials Database"}, "values": {"filled_shells": {"Rh 4d": {"electrons_per_atom": 7.1, "centre_eV": -1.98, "lower_mark_eV": -6.4, "upper_mark_eV": -0.1}, "F 2p": {"electrons_per_atom": 5.6, "centre_eV": -4.32, "lower_mark_eV": -6.5, "upper_mark_eV": -2.1}}, "shares_within_0.3_eV_of_the_valence_band_top_percent": {"Rh 4d": 70, "F 2p": 28, "the rest": 2}, "shares_within_0.3_eV_of_the_conduction_band_bottom_percent": {"Rh 4d": 73, "F 2p": 21, "the rest": 6}, "shares_of_the_highest_filled_state_percent": {"Rh 4d": 68, "F 2p": 31, "the rest": 2}, "shares_of_the_lowest_empty_state_percent": {"Rh 4d": 74, "F 2p": 20, "the rest": 6}}, "ground_state": {"method": "r²SCAN", "program": "our DFT code", "energy_above_hull_meV_per_atom": 12, "magnetic_order": "none"}, "notes_on_the_results": {"notes": ["The remaining notes are on the crystal's structure and ground state.", "The crystal lies 12 meV per atom above another structure of this formula, one built by analogy with a form of NaSbF₄, in space group P2_1/c too but with its atoms arranged differently."]}, "run_times": {"this_property": ["Our DFT code, r²SCAN single point with density of states (12 atoms, 5×5×5 k-mesh, 1,210-point k-mesh for the density of states): 26 s on 16 vCPUs (Intel Xeon)."]}}